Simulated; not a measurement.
{"material": "amorphous SiO₂/largely crystalline HfO₂ with an oxide layer of 75% Lu and 25% Ba", "family": "dipole layers between amorphous silica and largely crystalline hafnia", "design": {"dopant": "Lu", "codopant": "Ba", "share": 25}, "added_cations_1e14_per_cm2": {"Ba": 1.81, "Lu": 5.44}, "method": "Learned potentials made this structure. NEP89 quenched the two films, and PET-MAD relaxed them, and then, with every mass set to 25 u, melted the middle of the stack at 5000 K, held it at 3200 K for 4.5 ps, cooled it to 1400 K in 9 ps and then to 100 K, and relaxed it. r²SCAN at 500 eV (PAW, Γ point, dipole correction) then relaxed it for up to 12 steps, towards 0.12 eV/Å. Atoms tagged 0 stayed where the potentials put them, and those tagged 2 moved as one body. The undoped stacks' and crystalline oxides' values were calculated beforehand in the DFT code, with the same PAW files. A threshold shift is the vacuum step of a blank, which is the same stack with a layer of HfO₂, less this stack's.", "check_against_measurements": "This method missed its check: for six elements, differences between mean shifts were 0.32 V off, where 0.25 was allowed and predicting no change gives 0.44. That supports a large change's direction, and not its size. The other quantities are unchecked. No measured shift was compared for Ba. No measured shift was compared for Lu.", "limits": "There is no silicon channel, gate metal or fixed charge, and the layer was put at the interface by hand. The potentials have no explicit long-range electrostatics. PET-MAD's energies favour large dipoles more than r²SCAN's do, so it probably exaggerates differences between layers. The slab's free faces can set its gap. The melt's height is fixed by an assumed volume for each oxide, which the added thickness mostly repeats.", "note": "This is one small glass. Its step scatters from glass to glass by 0.6 to 1.2 V, depending on the layer, so only the mean of many is a prediction. A state's shares are as the DFT code divides it among the atoms, and another division would give other shares.", "zero_of_the_shifts": "The blank only adds HfO₂ to HfO₂, which should shift nothing, yet its vacuum step lies 0.26 ± 0.05 V from that of the stack with no layer, for an unknown cause. So the zero of these shifts is unsure by about that much, and those from the blank were mostly more negative than the measured ones.", "threshold_shift_of_all_cells_V": {"mean": -0.548, "standard_error": 0.073, "cells": 128, "mean_from_the_stack_with_no_layer": -0.284}, "r2SCAN": {"vacuum_step_hafnia_less_silica_eV": -0.574, "slab_gap_eV": 4.352, "highest_filled_state_shares": {"O": 0.95, "Si": 0.0, "Hf": 0.04, "Ba": 0.0, "Lu": 0.01}, "lowest_empty_state_shares": {"O": 0.6, "Si": 0.03, "Hf": 0.2, "Ba": 0.07, "Lu": 0.09}, "threshold_shift_V": -1.353, "largest_force_left_eV_per_angstrom": 0.137, "dopants": {"Ba": {"effective_coordination_number": 4.93, "oxygen_bond_angstrom": 2.711, "share_of_its_oxygens_on_Si": 0.4, "share_of_its_oxygens_on_Hf": 0.5}, "Lu": {"effective_coordination_number": 5.28, "oxygen_bond_angstrom": 2.209, "share_of_its_oxygens_on_Si": 0.42, "share_of_its_oxygens_on_Hf": 0.62}}, "Si_O_Si_bridges": 42, "oxygens_on_one_Si": 12, "O_O_bonds": 0}, "structure_from_the_learned_potentials": {"cell_angstrom": [10.5, 10.5, 29.0], "elements": "O O O O Si O O Si Si Si O O Si O O O O Si Si O O O O O Si Si O Si O O O O O Si Si Si O Si Si Si Si O O O O O O Si O O O O O O O O O O Si Si Si O O Si O O Si O O O Si O O O O O Hf O O Hf O O O O Hf O O O O O O O Hf O Hf O Hf O O Hf O O Hf Hf Hf Hf O Hf Hf O O Hf O O Hf O O O O O O Hf Hf O Hf O O O O O Hf Hf Hf O O Hf O Hf O O Hf O O O O O Ba O O Ba Lu Lu O Lu O O Lu O Lu O O Lu O", "tags": "1011010000011000100100010110010101111111100011011001010111101110100100012111122221221221111122111222111211122112121221212111211212122222122112221111111111111111111", "positions_angstrom": [[3.104, 7.148, 9.646], [8.428, 9.501, 7.328], [1.083, 2.851, 9.621], [7.633, 1.86, 15.323], [6.46, 1.243, 5.851], [7.821, 7.105, 12.044], [7.334, 5.438, 5.568], [0.918, 10.482, 6.365], [5.293, 10.36, 8.096], [8.407, 6.592, 6.027], [3.147, 2.494, 5.934], [1.253, 5.479, 10.442], [6.982, 8.016, 11.074], [2.041, 4.934, 5.904], [6.105, 4.55, 7.818], [6.341, 0.931, 7.444], [5.186, 10.346, 9.719], [0.314, 2.493, 8.178], [7.405, 8.448, 8.023], [2.115, 10.224, 9.831], [0.814, 1.424, 7.088], [8.409, 8.034, 5.196], [5.873, 8.886, 7.635], [4.825, 5.275, 9.983], [0.693, 5.272, 6.772], [6.394, 0.208, 10.761], [6.046, 1.442, 11.732], [3.574, 0.929, 5.98], [9.287, 2.164, 8.571], [5.003, 2.833, 9.829], [3.861, 0.274, 7.455], [3.472, 1.363, 11.348], [2.281, 0.068, 5.467], [0.832, 9.502, 9.191], [0.867, 0.99, 13.662], [1.05, 3.935, 10.889], [10.196, 2.132, 13.567], [1.564, 6.692, 9.442], [9.02, 1.076, 9.761], [7.949, 2.833, 16.555], [2.52, 0.068, 11.377], [7.872, 6.982, 7.519], [10.147, 10.115, 5.417], [5.003, 0.852, 5.181], [6.819, 9.509, 11.769], [0.685, 8.007, 9.847], [0.218, 3.897, 7.437], [4.724, 2.347, 11.377], [0.329, 1.572, 16.769], [9.927, 5.966, 6.001], [1.153, 6.205, 8.0], [5.442, 7.537, 10.974], [7.592, 0.254, 5.191], [0.442, 10.22, 14.545], [3.555, 4.084, 7.945], [7.529, 0.539, 9.68], [3.502, 6.323, 12.157], [4.65, 3.32, 12.675], [9.314, 2.769, 12.369], [6.264, 4.364, 6.186], [4.192, 6.552, 10.716], [10.034, 10.347, 9.601], [2.05, 3.63, 12.093], [4.898, 4.13, 8.858], [9.086, 1.639, 11.263], [6.743, 2.852, 5.736], [3.355, 4.049, 6.319], [2.209, 1.686, 14.339], [0.94, 9.397, 7.569], [4.732, 4.597, 5.631], [8.635, 9.6, 5.718], [7.591, 8.302, 9.616], [4.546, 9.587, 22.003], [8.481, 0.903, 20.254], [3.39, 7.764, 20.12], [8.208, 4.288, 20.161], [0.867, 3.59, 17.04], [7.314, 0.841, 23.763], [2.017, 9.586, 21.797], [0.774, 2.588, 23.385], [7.314, 7.844, 23.775], [0.303, 6.462, 13.393], [7.314, 4.336, 23.769], [4.871, 4.342, 23.812], [2.798, 3.539, 13.964], [4.871, 7.836, 23.814], [4.55, 2.59, 21.998], [0.926, 5.506, 17.849], [3.109, 0.758, 20.096], [2.866, 3.372, 17.485], [3.115, 4.479, 20.175], [8.539, 6.593, 17.982], [6.019, 2.588, 23.392], [9.793, 9.587, 22.006], [7.62, 5.725, 16.309], [1.447, 4.389, 15.224], [6.776, 2.518, 19.691], [4.872, 0.84, 23.814], [7.265, 6.096, 21.814], [6.018, 9.587, 23.395], [8.552, 9.733, 18.147], [5.988, 0.704, 19.689], [2.888, 2.657, 19.432], [0.769, 6.088, 23.388], [4.83, 7.978, 17.554], [2.328, 9.419, 19.633], [8.954, 6.693, 15.23], [3.431, 7.838, 22.283], [6.014, 6.089, 23.395], [9.122, 3.987, 16.465], [0.678, 10.06, 18.655], [8.678, 7.84, 22.296], [4.961, 2.958, 18.826], [7.264, 9.589, 21.81], [7.456, 6.087, 19.682], [4.548, 6.09, 21.995], [10.126, 4.342, 23.816], [6.937, 5.397, 14.348], [2.068, 7.841, 23.761], [5.723, 8.947, 16.128], [9.794, 6.092, 22.002], [2.216, 6.147, 19.395], [7.216, 9.698, 19.713], [6.119, 5.17, 18.693], [3.434, 4.339, 22.28], [6.12, 8.1, 19.063], [6.612, 3.816, 16.484], [2.021, 2.59, 21.797], [8.536, 7.923, 20.193], [2.068, 4.335, 23.754], [4.689, 4.508, 17.316], [3.436, 0.838, 22.28], [8.682, 4.34, 22.295], [10.127, 0.84, 23.814], [9.797, 2.592, 22.002], [0.773, 9.586, 23.387], [2.456, 7.589, 14.793], [8.684, 0.839, 22.292], [2.067, 0.836, 23.751], [5.668, 6.348, 16.482], [9.837, 8.157, 18.464], [2.018, 6.094, 21.801], [10.125, 7.836, 23.819], [7.27, 2.594, 21.808], [7.989, 2.177, 18.036], [1.149, 0.555, 12.124], [8.193, 9.792, 15.483], [8.057, 3.56, 12.945], [10.062, 4.001, 11.581], [5.124, 7.413, 14.048], [9.932, 1.26, 18.751], [8.82, 5.741, 13.209], [0.916, 7.721, 19.605], [6.276, 3.415, 14.198], [0.899, 2.797, 19.039], [0.156, 8.372, 16.651], [1.403, 10.088, 16.472], [3.074, 9.299, 12.16], [0.731, 6.555, 15.522], [4.335, 4.01, 15.224], [3.588, 6.191, 17.895], [1.935, 7.613, 12.807], [3.131, 9.244, 17.744]]}, "structure_after_r2SCAN": {"cell_angstrom": [10.5, 10.5, 29.0], "elements": "O O O O Si O O Si Si Si O O Si O O O O Si Si O O O O O Si Si O Si O O O O O Si Si Si O Si Si Si Si O O O O O O Si O O O O O O O O O O Si Si Si O O Si O O Si O O O Si O O O O O Hf O O Hf O O O O Hf O O O O O O O Hf O Hf O Hf O O Hf O O Hf Hf Hf Hf O Hf Hf O O Hf O O Hf O O O O O O Hf Hf O Hf O O O O O Hf Hf Hf O O Hf O Hf O O Hf O O O O O Ba O O Ba Lu Lu O Lu O O Lu O Lu O O Lu O", "tags": "1011010000011000100100010110010101111111100011011001010111101110100100012111122221221221111122111222111211122112121221212111211212122222122112221111111111111111111", "positions_angstrom": [[3.086, 7.129, 9.608], [8.428, 9.501, 7.328], [1.11, 2.812, 9.592], [7.643, 1.543, 15.103], [6.46, 1.243, 5.851], [7.816, 7.052, 12.053], [7.334, 5.438, 5.568], [0.918, 10.482, 6.365], [5.293, 10.36, 8.096], [8.407, 6.592, 6.027], [3.147, 2.494, 5.934], [1.187, 5.436, 10.392], [6.976, 7.951, 11.063], [2.041, 4.934, 5.904], [6.105, 4.55, 7.818], [6.341, 0.931, 7.444], [5.203, 10.317, 9.717], [0.314, 2.493, 8.178], [7.405, 8.448, 8.023], [2.223, 10.137, 9.714], [0.814, 1.424, 7.088], [8.409, 8.034, 5.196], [5.873, 8.886, 7.635], [4.692, 5.194, 10.054], [0.693, 5.272, 6.772], [6.429, 0.146, 10.744], [6.085, 1.398, 11.704], [3.574, 0.929, 5.98], [9.287, 2.164, 8.571], [5.166, 2.795, 9.728], [3.861, 0.274, 7.455], [3.522, 1.396, 11.159], [2.281, 0.068, 5.467], [0.869, 9.474, 9.178], [1.011, 0.807, 13.481], [1.094, 3.897, 10.843], [10.278, 1.882, 13.528], [1.54, 6.678, 9.454], [9.037, 1.033, 9.725], [7.958, 2.503, 16.343], [2.643, 0.057, 11.228], [7.872, 6.982, 7.519], [10.147, 10.115, 5.417], [5.003, 0.852, 5.181], [6.816, 9.443, 11.757], [0.668, 7.997, 9.849], [0.218, 3.897, 7.437], [4.801, 2.326, 11.254], [0.342, 1.235, 16.492], [9.927, 5.966, 6.001], [1.153, 6.205, 8.0], [5.452, 7.439, 10.941], [7.592, 0.254, 5.191], [0.743, 9.866, 14.153], [3.555, 4.084, 7.945], [7.558, 0.459, 9.65], [3.38, 6.461, 12.168], [4.71, 3.319, 12.523], [9.412, 2.608, 12.37], [6.264, 4.364, 6.186], [4.112, 6.549, 10.737], [10.093, 10.349, 9.572], [2.165, 3.6, 11.968], [4.898, 4.13, 8.858], [9.094, 1.539, 11.241], [6.743, 2.852, 5.736], [3.355, 4.049, 6.319], [2.333, 1.523, 14.142], [0.94, 9.397, 7.569], [4.732, 4.597, 5.631], [8.635, 9.6, 5.718], [7.598, 8.262, 9.612], [4.534, 9.283, 21.798], [8.5, 0.597, 20.039], [3.381, 7.45, 19.926], [8.237, 3.987, 19.967], [0.877, 3.237, 16.822], [7.303, 0.537, 23.558], [2.005, 9.281, 21.592], [0.763, 2.283, 23.181], [7.303, 7.539, 23.57], [0.366, 6.487, 13.302], [7.303, 4.032, 23.564], [4.86, 4.037, 23.607], [2.853, 3.398, 13.827], [4.86, 7.531, 23.609], [4.538, 2.285, 21.793], [0.946, 5.185, 17.638], [3.098, 0.451, 19.891], [2.877, 3.036, 17.255], [3.091, 4.157, 19.969], [8.559, 6.291, 17.804], [6.008, 2.284, 23.187], [9.782, 9.283, 21.801], [7.64, 5.388, 16.173], [1.443, 4.173, 15.028], [6.792, 2.229, 19.484], [4.861, 0.536, 23.609], [7.254, 5.792, 21.609], [6.007, 9.283, 23.19], [8.534, 9.446, 17.95], [5.994, 0.422, 19.488], [2.894, 2.338, 19.212], [0.758, 5.784, 23.183], [4.858, 7.661, 17.408], [2.323, 9.108, 19.448], [9.04, 6.298, 15.121], [3.42, 7.534, 22.078], [6.002, 5.784, 23.19], [9.138, 3.647, 16.296], [0.691, 9.711, 18.435], [8.667, 7.535, 22.092], [4.954, 2.657, 18.64], [7.253, 9.285, 21.605], [7.475, 5.785, 19.493], [4.537, 5.786, 21.79], [10.115, 4.037, 23.612], [6.962, 5.201, 14.197], [2.056, 7.537, 23.556], [5.787, 8.647, 16.009], [9.783, 5.787, 21.797], [2.204, 5.828, 19.21], [7.203, 9.414, 19.522], [6.205, 4.801, 18.478], [3.423, 4.035, 22.075], [6.139, 7.768, 18.911], [6.628, 3.496, 16.27], [2.01, 2.286, 21.592], [8.548, 7.638, 19.997], [2.056, 4.031, 23.549], [4.694, 4.209, 17.146], [3.425, 0.534, 22.076], [8.671, 4.036, 22.09], [10.116, 0.535, 23.61], [9.786, 2.287, 21.798], [0.762, 9.281, 23.182], [2.371, 7.713, 14.982], [8.673, 0.535, 22.087], [2.056, 0.532, 23.546], [5.694, 6.048, 16.348], [9.821, 7.879, 18.304], [2.007, 5.79, 21.596], [10.114, 7.532, 23.614], [7.258, 2.29, 21.603], [7.976, 1.841, 17.817], [1.228, 0.537, 11.899], [8.19, 9.503, 15.326], [8.169, 3.402, 12.944], [10.148, 3.877, 11.624], [5.213, 7.12, 13.938], [9.942, 0.901, 18.476], [8.903, 5.597, 13.077], [0.917, 7.402, 19.399], [6.314, 3.195, 14.022], [0.89, 2.462, 18.79], [0.031, 8.102, 16.44], [1.536, 9.548, 16.206], [3.224, 9.36, 12.091], [0.734, 6.281, 15.442], [4.375, 3.842, 15.066], [3.608, 5.876, 17.735], [1.844, 7.94, 12.98], [3.181, 8.929, 17.592]]}, "run_times": ["melt and quench of 2 cells with the learned potential PET-MAD, 64 runs (163 atoms): 1,997 to 6,034 s each on 4 vCPUs (AMD EPYC, Intel Xeon).", "r²SCAN relaxation, 128 runs (163 atoms): 150 to 2,032 s each on 16 vCPUs (AMD EPYC, Intel Xeon).", "HSE06 single point, 4 runs (163 atoms): 460 to 1,134 s each on 16 vCPUs (AMD EPYC, Intel Xeon)."]}